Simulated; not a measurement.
{"formula": "La3Mg2Pd4", "space_group": "C2/m", "property": "orbital make-up of the electronic states", "method": {"name": "r²SCAN, with Löwdin's projections of the states", "program": "our DFT code", "known_error": "In our tests on 61 crystals, our DFT code and VASP agreed within 0.05 eV on a centre and 1 point on a share nine times in ten, but another choice of orbitals often changes a share by 10 to 60% of itself, and typically moves a centre by 0.1 eV, or by 0.3 for an early metal's d and 0.7 for a metal's p."}, "notes": ["Our DFT code projects the states on free atoms' orbitals, made orthogonal by Löwdin's method, and our own script averages over energy, so counts and shares are approximate.", "A shell's centre is the mean energy of the middle 80% of its filled states, over all its element's atoms, and its marks are the means around their 10% and 90% points. Its count includes its share of the bonds, so a formally empty shell has one too.", "Energies are from the Fermi level, and states are counted down to −12 eV, or −17 for La 5d. A shell may have gaps between its marks, so its centre is a mean and needn't be a level. Weight in a distant band can pull a mark far out, and the centre too.", "Densities of states are of both spins, and are converged to about 5%, except beside narrow peaks and in dips. Those at the Fermi level are averaged over about 0.1 eV, so beside a steep edge they take in its tail.", "The rest of the states lies in shells that aren't named, such as most elements' outer s, or in no orbital, as between the atoms. Most metals' empty p shells aren't projected on, so their neighbours' counts and shares take in part of that weight.", "The d shell of La is wide enough to take in part of the neighbours' states, so its weight in the filled states and at the Fermi level can be too high.", "The f shell of La is empty in the free atom, so its count is mixed in from other states, and its weight in the filled states and at the Fermi level depends much on the projection."], "values": {"filled_shells": {"La 5d": {"electrons_per_atom": 2.2, "centre_eV": -2.24, "lower_mark_eV": -4.2, "upper_mark_eV": -0.3}, "La 4f": {"electrons_per_atom": 0.2, "centre_eV": -2.19, "lower_mark_eV": -3.8, "upper_mark_eV": -0.2}, "Pd 4d": {"electrons_per_atom": 9.4, "centre_eV": -3.31, "lower_mark_eV": -4.0, "upper_mark_eV": -2.5}}, "states_at_the_fermi_level_per_eV_per_atom": 0.63, "mean_states_per_eV_per_atom_in_ranges_from_the_fermi_level": {"−1.5 to 0 eV": 0.4, "−0.3 to 0 eV": 0.53, "0 to 0.3 eV": 0.7, "0 to 1.5 eV": 0.81}, "shares_at_the_fermi_level_percent": {"La 5d": 56, "Pd 4d": 8, "La 4f": 5, "the rest": 30}, "states_at_the_fermi_level_per_eV_per_atom_of_its_element": {"La 5d": 1.07, "La 4f": 0.095, "Pd 4d": 0.12}}, "structure": {"cell": {"a": 12.352, "b": 4.237, "c": 9.174, "beta": 117.71}, "sites": [["La", "2a", 0, 0, 0], ["La", "4i", 0.3688, 0, 0.2918], ["Mg", "4i", 0.3228, 0, 0.6467], ["Pd", "4i", 0.0732, 0, 0.4171], ["Pd", "4i", 0.297, 0, 0.93]], "relaxed_in": "r²SCAN", "starting_structure": "a calculated one from the Alexandria database"}, "ground_state": {"method": "r²SCAN", "program": "our DFT code", "energy_above_hull_meV_per_atom": 35, "magnetic_order": "none"}, "notes_on_the_results": {"notes": ["Within 1.5 eV of the Fermi level the density of states, per eV and atom and averaged over about 0.1 eV, is highest (0.98) at the upper end of that range. Within 1.5 eV of the Fermi level it is lowest (0.25) at −1.30 eV."]}, "run_times": {"this_property": ["Our DFT code, r²SCAN single point with density of states (9 atoms, 9×9×9 k-mesh, 17×17×17 k-mesh for the density of states): 3.2 min on 16 vCPUs (Intel Xeon)."]}}